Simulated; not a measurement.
{"formula": "Ca2Bi10O17", "space_group": "Cm", "property": "orbital make-up of the electronic states", "method": {"name": "r²SCAN+rVV10, with Löwdin's projections of the states", "program": "our DFT code", "known_error": "In our tests on 61 crystals, our DFT code and VASP agreed within 0.05 eV on a centre and 1 point on a share nine times in ten, but another choice of orbitals often changes a share by 10 to 60% of itself, and typically moves a centre by 0.1 eV, or by 0.3 for an early metal's d and 0.7 for a metal's p."}, "notes": ["Our DFT code projects the states on free atoms' orbitals, made orthogonal by Löwdin's method, and our own script averages over energy, so counts and shares are approximate.", "A shell's centre is the mean energy of the middle 80% of its filled states, over all its element's atoms, and its marks are the means around their 10% and 90% points. Its count includes its share of the bonds, so a formally empty shell has one too.", "What a shell has below the lowest energy that is counted, as in the 2s bands of N, O and F, is left out, so its count can be short.", "Energies are from the valence-band top, and states are counted down to −12 eV, or −17 for Bi 6s. A shell may have gaps between its marks, so its centre is a mean and needn't be a level. Weight in a distant band can pull a mark far out, and the centre too.", "The shares of the highest filled and the lowest empty state are means over any states that are degenerate with them. Those within 0.3 eV can differ, since a flatter band nearby can outweigh that state.", "The rest of the states lies in shells that aren't named, such as most elements' outer s, or in no orbital, as between the atoms. Most metals' empty p shells aren't projected on, so their neighbours' counts and shares take in part of that weight.", "The empty d shell of Ca is projected on for the shares, and not for the counts.", "The d shell of Ca is wide enough to take in part of the neighbours' states, so its weight in the filled states can be too high.", "These states are calculated without spin–orbit coupling, which would split Bi 6p.", "The remaining notes are on the crystal's structure and ground state.", "Without spin–orbit coupling, a wide gap in r²SCAN+rVV10 of an oxide of Bi is typically within about 10% of the measured edge of absorption.", "With spin–orbit coupling a gap in r²SCAN+rVV10 is usually too narrow, so it needn't be nearer the real one than the gap without."], "caution": "The crystal's structure or ground state is in some doubt; see the notes after the results.", "values": {"filled_shells": {"Bi 6s": {"electrons_per_atom": 1.7, "centre_eV": -8.41, "lower_mark_eV": -10.3, "upper_mark_eV": -1.1}, "Bi 6p": {"electrons_per_atom": 1.5, "centre_eV": -3.53, "lower_mark_eV": -5.2, "upper_mark_eV": -1.3}, "O 2p": {"electrons_per_atom": 5.0, "centre_eV": -2.44, "lower_mark_eV": -5.5, "upper_mark_eV": -0.6}}, "shares_within_0.3_eV_of_the_valence_band_top_percent": {"O 2p": 78, "Bi 6s": 14, "Bi 6p": 6, "Ca 3d": 1, "the rest": 2}, "shares_within_0.3_eV_of_the_conduction_band_bottom_percent": {"Bi 6p": 61, "O 2p": 22, "Bi 6s": 2, "Ca 3d": 1, "the rest": 14}, "shares_of_the_highest_filled_state_percent": {"O 2p": 77, "Bi 6s": 14, "Bi 6p": 6, "the rest": 2}, "shares_of_the_lowest_empty_state_percent": {"Bi 6p": 64, "O 2p": 17, "Bi 6s": 2, "the rest": 16}}, "structure": {"cell": {"a": 13.842, "b": 7.712, "c": 9.549, "beta": 90.42}, "sites": [["Ca", "2a", 0.0041, 0, -0.0034], ["Ca", "2a", 0.5, 0, 0], ["Bi", "2a", 0.1682, 0, 0.6931], ["Bi", "2a", 0.3143, 0, 0.3411], ["Bi", "2a", 0.6632, 0, 0.7004], ["Bi", "2a", 0.8454, 0, 0.335], ["Bi", "4b", 0.0705, 0.2684, 0.3303], ["Bi", "4b", 0.2611, 0.2458, 0.0017], ["Bi", "4b", 0.4098, 0.2339, 0.6884], ["O", "2a", 0.0165, 0, 0.7522], ["O", "2a", 0.0976, 0, 0.3652], ["O", "2a", 0.1895, 0, 0.9141], ["O", "2a", 0.3376, 0, 0.6064], ["O", "2a", 0.3334, 0, 0.1197], ["O", "2a", 0.5052, 0, 0.7373], ["O", "2a", 0.6654, 0, 0.9162], ["O", "2a", 0.6946, 0, 0.32], ["O", "2a", 0.8587, 0, 0.1226], ["O", "4b", 0.0655, 0.2503, 0.1202], ["O", "4b", 0.2453, 0.2635, 0.7422], ["O", "4b", 0.404, 0.2351, 0.908], ["O", "4b", 0.4085, 0.215, 0.3521]], "relaxed_in": "r²SCAN+rVV10", "starting_structure": "a calculated one from the Alexandria database"}, "ground_state": {"method": "r²SCAN+rVV10", "program": "our DFT code", "energy_above_hull_meV_per_atom": 106, "magnetic_order": "none"}, "notes_on_the_results": {"notes": ["The remaining notes are on the crystal's structure and ground state.", "The crystal's relaxation moved far from the starting structure.", "Another structure of this formula, one from the Materials Project in space group Cm too but with its atoms arranged differently, lies 14 meV per atom below the crystal.", "The ground state's band edges weren't searched for again with spin–orbit coupling, so its gap with that may be too wide."]}, "run_times": {"this_property": ["Our DFT code, r²SCAN+rVV10 single point with density of states, 2 runs (29 atoms, 48 k-points, 486-point k-mesh for the density of states): 2.8 to 3.2 min each on 16 vCPUs (AMD EPYC).", "Of these, the runs added for the analysis of the shells (methods run: r²SCAN+rVV10) used 45 vCPU-minutes.", "Of these, the runs added for the analysis of the band edges (methods run: r²SCAN+rVV10) used 52 vCPU-minutes.", "A calculation may also rest on runs that weren't added for it."]}}